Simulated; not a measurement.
{"formula": "Ba2MgBi2", "space_group": "Ibam", "property": "relaxed structure and formation energy", "method": {"name": "r²SCAN+rVV10", "program": "dft"}, "notes": ["A learned potential took the relaxation's first steps, and DFT finished it. No distortion of lower symmetry was looked for, except any that an order of spins or orbitals brings, so the crystal may be unstable against one.", "The values with spin–orbit coupling rest on a further run, with no atom moved. All the others leave it out. In our tests on four compounds of Pb, formation energies lay 0.12 eV per atom below measured enthalpies on average without the coupling, and 0.03 below with it.", "The hull is built from a list of measured and predicted phases of these elements, in the same method. Most of those were relaxed by a learned potential and then loosely by DFT, which in a few left the potential's cell as it was.", "Without spin–orbit coupling, which lowers free atoms of Tl, Pb, Bi and Po, the cohesive energy is too high.", "The formation energy is relative to bcc Ba, hcp Mg and rhombohedral Bi.", "Our list of phases has no other structure of this formula, so none was compared.", "Its two gaps alone don't show whether spin–orbit coupling has inverted the bands.", "Without spin–orbit coupling, the gap in r²SCAN+rVV10 of a compound of Pb, Bi or Po can be far wider than the real one, as it is in PbTe and Bi₂Te₃.", "With spin–orbit coupling a gap in r²SCAN+rVV10 is usually too narrow, unless the bands are inverted, so it needn't be nearer the real one than the gap without."], "values": {"formation_energy_eV_per_atom": -1.025, "energy_above_hull_meV_per_atom": 0, "cohesive_energy_eV_per_atom": 3.3, "band_gap_eV": 0.84, "gap_is_direct": true, "least_direct_gap_eV": 0.84, "density_g_per_cm3": 6.08, "volume_Å3_per_atom": 39.15, "magnetic_order": "none", "formation_energy_with_spin_orbit_eV_per_atom": -1.004, "band_gap_with_spin_orbit_eV": 0.38, "least_direct_gap_with_spin_orbit_eV": 0.58, "dimensions_of_bonding": 3, "is_polar": false, "nearest_neighbours_Å": {"Mg–Bi": 2.94, "Ba–Bi": 3.57}, "neighbours": {"Ba": "6 Bi at 3.57 to 3.97 Å and 2 Mg at 3.57 Å", "Mg": "4 Bi at 2.94 Å, 4 Ba at 3.57 Å and 2 Mg at 3.58 Å", "Bi": "2 Mg at 2.94 Å (75° apart) and 6 Ba at 3.57 to 3.97 Å"}, "lowest_mixture_of_other_formulas": [{"formula": "Ba3Bi2", "space_group": "I-42d", "share_of_atoms": 0.5, "formation_energy_eV_per_atom": -1.177, "structure_is_by_analogy": true}, {"formula": "BaMg2Bi2", "space_group": "P-3m1", "share_of_atoms": 0.5, "formation_energy_eV_per_atom": -0.792, "structure_is_from": "the Materials Project"}], "energy_above_that_mixture_meV_per_atom": -41}, "structure": {"cell": {"a": 7.52, "b": 14.541, "c": 7.16}, "sites": [["Ba", "8j", 0.191, 0.3597, 0], ["Mg", "4a", 0, 0, 0.25], ["Bi", "8j", 0.2161, 0.1145, 0]], "relaxed_in": "r²SCAN+rVV10", "before_relaxation": {"source": "a guess, made by putting other elements into another crystal's structure, and relaxing or resizing it with learned potentials", "space_group": "Ibam", "cell": {"a": 7.512, "b": 14.732, "c": 7.269}, "sites": [["Ba", "8j", 0.1919, 0.3604, 0], ["Mg", "4a", 0, 0, 0.25], ["Bi", "8j", 0.213, 0.1151, 0]]}}, "notes_on_the_results": {"notes": ["The relaxed crystal is itself among the listed phases, one built by analogy with a form of Ba₂ZnBi₂.", "No moments survive from a start with parallel spins.", "The band gap is direct, at the zone-boundary point k = (0, 1, 0). Here k is in the reciprocal axes of the conventional cell."], "on_the_method": {"known_error": "On compounds with a large volume per atom in our tests, it missed measured formation enthalpies by 0.06 eV per atom and volumes by 1.7% on average. Its competing phases and elements may have used any of our builds. Put on one zero, their energies agreed within 0.13 meV per atom in nine of ten, but about one magnetic run in fifty ended in another state."}}, "run_times": {"relaxation_and_ground_state": ["The learned potential PET-MAD, first guess at the structure, which DFT may not use (10 atoms): 9 s on 4 vCPUs (AMD EPYC).", "r²SCAN+rVV10 single point, 2 runs (10 atoms, 32 k-points): 11 s and 20 s (spin-polarised) on 4 vCPUs (AMD EPYC).", "r²SCAN+rVV10 relaxation, 2 runs (10 atoms): 8 s (96 k-points, 2 steps) and 12 s (48 k-points, 5 steps) on 16 vCPUs (AMD EPYC).", "r²SCAN+rVV10 single point with band energies (10 atoms, 72 k-points, bands at 80 k-points): 12 s on 16 vCPUs (AMD EPYC).", "r²SCAN+rVV10 single point with band energies (10 atoms, 72 k-points, bands at 18 k-points): 17 s on 4 vCPUs (AMD EPYC).", "r²SCAN+rVV10+SOC single point with band energies, 2 runs (10 atoms, 32 k-points): 14 s (bands at 10 k-points) and 21 s (with a search for the band edges over many further k-points) on 16 vCPUs (AMD EPYC).", "Together these used 22 vCPU-minutes."]}}